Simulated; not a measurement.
{"material": "amorphous SiO₂/largely crystalline HfO₂ with an oxide layer of 50% Bi and 50% Rb", "family": "dipole layers between amorphous silica and largely crystalline hafnia", "design": {"dopant": "Rb", "codopant": "Bi", "share": 50}, "added_cations_1e14_per_cm2": {"Bi": 3.63, "Rb": 3.63}, "method": "Learned potentials made this structure. NEP89 quenched the two films, and PET-MAD relaxed them, and then, with every mass set to 25 u, melted the middle of the stack at 5000 K, held it at 3200 K for 4.5 ps, cooled it to 1400 K in 9 ps and then to 100 K, and relaxed it. r²SCAN at 500 eV (PAW, Γ point, dipole correction) then relaxed it for up to 12 steps, towards 0.12 eV/Å. Atoms tagged 0 stayed where the potentials put them, and those tagged 2 moved as one body. The undoped stacks' and crystalline oxides' values were calculated beforehand in the DFT code, with the same PAW files. A threshold shift is the vacuum step of a blank, which is the same stack with a layer of HfO₂, less this stack's.", "check_against_measurements": "This method missed its check: for six elements, differences between mean shifts were 0.32 V off, where 0.25 was allowed and predicting no change gives 0.44. That supports a large change's direction, and not its size. The other quantities are unchecked. No measured shift was compared for Bi. No measured shift was compared for Rb.", "limits": "There is no silicon channel, gate metal or fixed charge, and the layer was put at the interface by hand. The potentials have no explicit long-range electrostatics. PET-MAD's energies favour large dipoles more than r²SCAN's do, so it probably exaggerates differences between layers. The slab's free faces can set its gap. The melt's height is fixed by an assumed volume for each oxide, which the added thickness mostly repeats.", "note": "This is one small glass. Its step scatters from glass to glass by 0.6 to 1.2 V, depending on the layer, so only the mean of many is a prediction. A state's shares are as the DFT code divides it among the atoms, and another division would give other shares.", "zero_of_the_shifts": "The blank only adds HfO₂ to HfO₂, which should shift nothing, yet its vacuum step lies 0.26 ± 0.05 V from that of the stack with no layer, for an unknown cause. So the zero of these shifts is unsure by about that much, and those from the blank were mostly more negative than the measured ones.", "threshold_shift_of_all_cells_V": {"mean": -1.422, "standard_error": 0.084, "cells": 125, "mean_from_the_stack_with_no_layer": -1.171}, "r2SCAN": {"vacuum_step_hafnia_less_silica_eV": -0.614, "slab_gap_eV": 2.842, "highest_filled_state_shares": {"O": 0.93, "Si": 0.06, "Hf": 0.0, "Bi": 0.0, "Rb": 0.0}, "lowest_empty_state_shares": {"O": 0.43, "Si": 0.02, "Hf": 0.07, "Bi": 0.43, "Rb": 0.05}, "threshold_shift_V": -0.936, "largest_force_left_eV_per_angstrom": 0.361, "dopants": {"Bi": {"effective_coordination_number": 3.4, "oxygen_bond_angstrom": 2.156, "share_of_its_oxygens_on_Si": 0.33, "share_of_its_oxygens_on_Hf": 0.87}, "Rb": {"effective_coordination_number": 5.15, "oxygen_bond_angstrom": 2.888, "share_of_its_oxygens_on_Si": 0.9, "share_of_its_oxygens_on_Hf": 0.19}}, "Si_O_Si_bridges": 43, "oxygens_on_one_Si": 10, "O_O_bonds": 0}, "structure_from_the_learned_potentials": {"cell_angstrom": [10.5, 10.5, 30.0], "elements": "O O Si O O O O O O O Si O O O Si Si O O Si Si O O Si Si O O Si O Si Si O Si Si Si Si Si O Si Si O Si O Si O O O O O Si O O O O O O Si O O O O O O O Si O O Si O O O O O Hf O O Hf O O O O O Hf Hf Hf O Hf O O O O Hf O O O Hf O O Hf Hf O O O O O O O Hf O O O Hf Hf Hf O O O O O O O O Hf O O O Hf Hf Hf O Hf O Hf O O Hf O O O O Hf Hf Hf O O O Bi O Rb Bi O Bi O O Rb Bi Rb O O Rb O", "tags": "0101110100101101000010010111110001110000000001010000111101111101111110002112122122111122222122111122112112122111211221212211211212222112112212211111111111111111", "positions_angstrom": [[8.918, 8.432, 8.55], [5.525, 8.502, 11.568], [9.775, 1.052, 7.316], [7.906, 9.993, 10.371], [9.913, 8.242, 11.113], [5.641, 0.568, 11.23], [4.837, 8.443, 8.148], [5.61, 8.693, 14.631], [6.283, 1.078, 8.764], [0.777, 1.049, 6.729], [7.828, 5.37, 12.92], [5.702, 6.305, 5.719], [1.223, 7.757, 16.262], [5.204, 6.386, 10.126], [7.134, 6.383, 6.592], [2.366, 6.371, 13.508], [3.78, 4.45, 5.464], [2.109, 9.531, 5.604], [1.842, 8.138, 6.445], [5.511, 2.351, 8.118], [7.484, 4.854, 14.378], [2.535, 3.349, 7.418], [4.111, 5.93, 6.115], [8.704, 3.351, 10.555], [6.579, 3.515, 7.895], [0.975, 7.164, 13.088], [0.427, 1.459, 10.186], [2.688, 5.322, 12.295], [10.333, 6.888, 11.934], [8.642, 8.56, 10.117], [4.159, 5.885, 7.739], [8.142, 3.76, 7.617], [2.794, 3.078, 8.987], [0.142, 6.864, 17.118], [2.12, 5.735, 10.726], [4.114, 8.979, 14.134], [8.94, 2.442, 7.017], [2.239, 0.499, 6.302], [9.228, 8.556, 6.959], [8.087, 7.658, 6.19], [5.133, 6.892, 8.582], [8.111, 5.044, 6.592], [3.501, 2.99, 6.154], [4.367, 2.756, 9.187], [4.866, 2.257, 6.644], [0.603, 0.58, 11.451], [2.849, 6.98, 5.796], [8.215, 4.243, 11.814], [3.508, 9.333, 8.477], [3.264, 0.193, 7.583], [6.653, 6.576, 8.134], [2.259, 8.384, 8.014], [7.621, 7.385, 10.534], [2.639, 7.124, 10.315], [0.444, 5.702, 11.015], [4.6, 9.804, 11.353], [0.204, 7.961, 6.502], [2.483, 4.365, 9.914], [7.646, 2.119, 10.677], [6.42, 6.107, 12.427], [9.057, 6.433, 12.842], [3.451, 7.523, 13.815], [8.663, 4.085, 9.128], [6.919, 0.757, 10.228], [3.67, 9.805, 10.034], [10.217, 2.87, 10.741], [6.184, 7.108, 11.176], [1.856, 1.891, 9.509], [8.735, 1.753, 17.324], [9.102, 10.183, 6.707], [2.8, 1.732, 5.371], [9.939, 0.973, 8.936], [10.314, 8.04, 24.202], [5.14, 10.445, 21.003], [9.134, 6.569, 16.626], [6.813, 2.792, 24.205], [1.712, 2.812, 20.745], [1.566, 4.085, 24.576], [3.313, 1.317, 22.815], [5.037, 8.044, 20.052], [10.312, 9.291, 22.619], [3.313, 2.791, 24.202], [5.233, 1.347, 19.476], [10.482, 8.96, 20.377], [10.465, 10.344, 18.935], [8.472, 6.523, 18.71], [8.564, 1.646, 24.629], [3.313, 6.568, 22.817], [6.814, 6.567, 22.816], [8.562, 9.335, 24.577], [8.564, 5.455, 23.104], [8.561, 7.965, 20.217], [10.314, 6.569, 22.813], [1.562, 1.644, 24.627], [1.505, 1.42, 19.38], [3.419, 2.6, 18.902], [6.854, 10.292, 18.971], [10.411, 4.093, 20.545], [3.314, 8.041, 24.204], [5.063, 1.645, 24.628], [1.548, 10.487, 21.001], [8.561, 10.384, 20.986], [10.313, 1.318, 22.816], [1.008, 5.491, 17.264], [1.756, 8.048, 20.278], [5.064, 6.895, 24.629], [5.179, 6.398, 18.751], [6.812, 9.29, 22.62], [10.312, 4.042, 22.622], [3.555, 7.905, 17.597], [6.858, 9.065, 20.53], [8.613, 1.024, 19.177], [6.815, 8.04, 24.204], [3.307, 0.05, 19.056], [5.768, 4.309, 18.464], [5.059, 4.085, 24.577], [8.56, 4.087, 24.579], [3.365, 5.353, 18.554], [6.814, 1.318, 22.817], [10.326, 7.535, 18.581], [8.566, 6.894, 24.629], [5.063, 0.204, 23.104], [1.532, 5.264, 20.941], [1.091, 2.316, 17.592], [3.313, 4.041, 22.619], [3.272, 4.115, 20.415], [6.616, 4.12, 20.495], [1.562, 0.205, 23.101], [4.867, 5.36, 20.919], [5.063, 5.455, 23.104], [5.062, 9.335, 24.577], [8.562, 0.206, 23.104], [6.813, 4.04, 22.621], [2.3, 5.478, 14.846], [3.326, 9.142, 20.539], [1.561, 9.335, 24.575], [10.028, 2.236, 19.898], [8.607, 4.882, 21.059], [3.313, 9.289, 22.619], [10.313, 2.791, 24.205], [2.818, 6.21, 16.708], [1.562, 5.455, 23.104], [1.562, 6.895, 24.629], [4.949, 2.841, 20.809], [9.431, 4.645, 18.687], [4.418, 3.331, 17.15], [6.804, 7.283, 17.677], [0.78, 9.804, 13.558], [9.962, 3.42, 16.936], [7.158, 2.287, 19.791], [6.594, 6.796, 15.534], [5.403, 1.57, 17.453], [4.869, 5.931, 16.423], [5.032, 3.575, 11.811], [2.355, 9.536, 17.099], [7.019, 10.462, 16.12], [3.857, 9.924, 12.787], [6.874, 6.042, 19.791], [0.748, 3.31, 13.192], [3.237, 9.812, 15.222]]}, "structure_after_r2SCAN": {"cell_angstrom": [10.5, 10.5, 30.0], "elements": "O O Si O O O O O O O Si O O O Si Si O O Si Si O O Si Si O O Si O Si Si O Si Si Si Si Si O Si Si O Si O Si O O O O O Si O O O O O O Si O O O O O O O Si O O Si O O O O O Hf O O Hf O O O O O Hf Hf Hf O Hf O O O O Hf O O O Hf O O Hf Hf O O O O O O O Hf O O O Hf Hf Hf O O O O O O O O Hf O O O Hf Hf Hf O Hf O Hf O O Hf O O O O Hf Hf Hf O O O Bi O Rb Bi O Bi O O Rb Bi Rb O O Rb O", "tags": "0101110100101101000010010111110001110000000001010000111101111101111110002112122122111122222122111122112112122111211221212211211212222112112212211111111111111111", "positions_angstrom": [[8.918, 8.432, 8.55], [5.423, 8.532, 11.673], [9.775, 1.052, 7.316], [7.9, 10.088, 10.349], [9.876, 8.364, 11.019], [5.642, 0.602, 11.256], [4.837, 8.443, 8.148], [5.148, 9.216, 14.882], [6.283, 1.078, 8.764], [0.777, 1.049, 6.729], [7.93, 5.447, 12.932], [5.702, 6.305, 5.719], [0.242, 8.534, 16.208], [5.258, 6.403, 10.148], [7.134, 6.383, 6.592], [2.242, 6.658, 13.446], [3.78, 4.45, 5.464], [2.109, 9.531, 5.604], [1.842, 8.138, 6.445], [5.511, 2.351, 8.118], [7.822, 4.698, 14.302], [2.535, 3.349, 7.418], [4.111, 5.93, 6.115], [8.709, 3.393, 10.566], [6.579, 3.515, 7.895], [1.006, 7.545, 12.85], [0.418, 1.445, 10.209], [2.602, 5.48, 12.356], [10.353, 7.04, 11.82], [8.588, 8.647, 10.082], [4.159, 5.885, 7.739], [8.142, 3.76, 7.617], [2.794, 3.078, 8.987], [-0.866, 7.628, 17.023], [2.148, 5.778, 10.708], [3.713, 9.268, 14.093], [8.94, 2.442, 7.017], [2.239, 0.499, 6.302], [9.228, 8.556, 6.959], [8.087, 7.658, 6.19], [5.133, 6.892, 8.582], [8.111, 5.044, 6.592], [3.501, 2.99, 6.154], [4.367, 2.756, 9.187], [4.866, 2.257, 6.644], [0.571, 0.504, 11.428], [2.849, 6.98, 5.796], [8.238, 4.418, 11.7], [3.508, 9.333, 8.477], [3.264, 0.193, 7.583], [6.653, 6.576, 8.134], [2.259, 8.384, 8.014], [7.551, 7.523, 10.556], [2.761, 7.097, 10.213], [0.471, 5.83, 10.939], [4.563, 9.869, 11.36], [0.204, 7.961, 6.502], [2.516, 4.359, 9.965], [7.599, 2.2, 10.716], [6.49, 6.206, 12.518], [9.144, 6.544, 12.796], [3.474, 7.684, 13.702], [8.663, 4.085, 9.128], [6.895, 0.832, 10.246], [3.684, 9.835, 10.014], [10.194, 2.846, 10.8], [6.156, 7.172, 11.246], [1.835, 1.915, 9.52], [7.709, 2.425, 17.18], [9.102, 10.183, 6.707], [2.8, 1.732, 5.371], [9.939, 0.973, 8.936], [9.251, 8.728, 24.112], [4.065, 11.143, 20.889], [8.106, 7.407, 16.543], [5.751, 3.48, 24.115], [0.626, 3.481, 20.651], [0.504, 4.773, 24.486], [2.251, 2.005, 22.725], [4.029, 8.726, 20.001], [9.249, 9.979, 22.529], [2.251, 3.479, 24.112], [4.236, 2.037, 19.372], [9.45, 9.651, 20.312], [9.416, 11.008, 18.828], [7.488, 7.219, 18.679], [7.501, 2.334, 24.539], [2.251, 7.256, 22.727], [5.752, 7.255, 22.726], [7.499, 10.023, 24.487], [7.501, 6.142, 23.014], [7.515, 8.665, 20.147], [9.252, 7.257, 22.723], [0.5, 2.332, 24.537], [0.437, 2.088, 19.262], [2.35, 3.247, 18.867], [5.792, 11.002, 18.859], [9.363, 4.762, 20.457], [2.251, 8.729, 24.114], [4.001, 2.333, 24.538], [0.492, 11.172, 20.897], [7.497, 11.103, 20.88], [9.25, 2.006, 22.726], [-0.045, 6.217, 16.996], [0.693, 8.698, 20.331], [4.002, 7.583, 24.539], [4.141, 7.061, 18.731], [5.75, 9.978, 22.53], [9.25, 4.73, 22.532], [2.478, 8.612, 17.696], [5.813, 9.791, 20.441], [7.581, 1.679, 19.02], [5.752, 8.728, 24.114], [2.176, 0.673, 18.921], [4.661, 4.934, 18.404], [3.997, 4.773, 24.487], [7.498, 4.775, 24.489], [2.272, 6.015, 18.501], [5.751, 2.006, 22.727], [9.367, 8.202, 18.53], [7.503, 7.582, 24.539], [4.001, 0.892, 23.014], [0.48, 5.929, 20.854], [0.107, 2.934, 17.412], [2.251, 4.729, 22.529], [2.214, 4.765, 20.369], [5.584, 4.772, 20.416], [0.5, 0.893, 23.011], [3.816, 6.036, 20.818], [4.001, 6.143, 23.014], [4.0, 10.023, 24.487], [7.5, 0.894, 23.014], [5.751, 4.728, 22.531], [1.79, 6.011, 14.841], [2.267, 9.798, 20.437], [0.499, 10.023, 24.485], [8.976, 2.936, 19.709], [7.555, 5.548, 20.972], [2.251, 9.977, 22.529], [9.251, 3.479, 24.115], [1.815, 6.934, 16.709], [0.5, 6.143, 23.014], [0.5, 7.582, 24.539], [3.923, 3.497, 20.745], [8.453, 5.38, 18.593], [3.251, 4.02, 17.116], [5.822, 7.957, 17.637], [-0.248, 9.898, 13.505], [8.948, 4.103, 16.791], [6.128, 2.972, 19.647], [5.732, 7.307, 15.636], [4.211, 2.203, 17.316], [3.871, 6.704, 16.53], [5.028, 3.808, 11.702], [1.575, 10.28, 16.886], [5.971, 11.726, 15.588], [3.745, 10.156, 12.719], [5.864, 6.663, 19.68], [0.452, 3.67, 13.352], [2.544, 9.928, 14.987]]}, "run_times": ["melt and quench of 2 cells with the learned potential PET-MAD, 64 runs (160 atoms): 1,852 to 6,949 s each on 4 vCPUs (AMD EPYC, Intel Xeon).", "r²SCAN relaxation, 125 runs (160 atoms): 99 to 931 s each on 16 vCPUs (AMD EPYC, Intel Xeon).", "HSE06 single point, 3 runs (160 atoms): 389 to 431 s each on 16 vCPUs (AMD EPYC)."]}